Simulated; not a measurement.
{"formula": "SrMg2V2O8", "space_group": "I4_1cd", "property": "effective masses", "method": {"name": "r²SCAN without spin–orbit coupling or phonons, as the bare bands' conductivity masses, averaged over each edge's carriers at 300 K", "program": "The DFT code and BoltzTraP2 26.3.1"}, "notes": ["A carrier's mass is the harmonic mean over directions.", "The distance to the next band is the least at one k-point, among the states within 0.1 eV of the edge.", "A density-of-states mass gives the effective density of states at 300 K, and can lie under the conductivity mass where a band isn't parabolic.", "Coordinates of k are in the reciprocal axes of the conventional cell.", "The remaining notes are on the crystal's structure and ground state.", "In our tests on thirteen oxides of pentavalent V, the gap in r²SCAN was from 13% narrower than the measured one to 30% wider, and more often wider."], "caution": "Some of these results are doubtful; see the notes after them.", "structure": {"cell": {"a": 12.23, "c": 8.446}, "sites": [["Sr", "8a", 0, 0, 0], ["Mg", "16b", 0.1662, 0.1688, 0.2825], ["V", "16b", 0.0807, 0.2604, 0.9129], ["O", "16b", 0.001, 0.1723, 0.3165], ["O", "16b", 0.0024, 0.3538, 0.5032], ["O", "16b", 0.157, 0.1821, 0.043], ["O", "16b", 0.16, 0.3305, 0.7763]], "relaxed_in": "r²SCAN", "starting_structure": "a calculated one from the Materials Cloud three-dimensional crystals database, as copied in the data set Massive Atomic Diversity"}, "values": {"electron_mass_mₑ": 12, "electron_masses_by_direction_mₑ": {"in the ab plane": 16, "along c": 8.0}, "electron_density_of_states_mass_mₑ": 7.9, "effective_density_of_conduction_states_at_300_K_per_cm3": 5.6e+20, "conduction_bottom_at": "Γ", "distance_to_the_next_conduction_band_eV": 0.0, "hole_mass_mₑ": 9.8, "hole_masses_by_direction_mₑ": {"in the ab plane": 15, "along c": 5.8}, "hole_density_of_states_mass_mₑ": 13, "effective_density_of_valence_states_at_300_K_per_cm3": 1.2e+21, "valence_top_at": "zone-boundary point k = (0.5, 0.5, 0)", "distance_to_the_next_valence_band_eV": 0.0}, "ground_state": {"method": "r²SCAN", "program": "dft", "energy_above_hull_meV_per_atom": 0, "magnetic_order": "none"}, "notes_on_the_results": {"notes": ["Two bands meet at the valence top."], "on_the_method": {"known_error": "We have no test on bands as narrow as its electrons' and holes', whose masses depend strongly on the functional, and whose real carriers often hop as small polarons."}}, "run_times": {"this_property": ["r²SCAN single point with band energies, 5 runs (52 atoms, 3×3×3 k-mesh): from 25 s (bands at 17 k-points) to 4.0 min (bands at 320 k-points) on 16 vCPUs (AMD EPYC), summing to 10 min.", "r²SCAN single point with band energies (52 atoms, 3×3×3 k-mesh, bands at 1 k-point): 44 s on 4 vCPUs (AMD EPYC).", "BoltzTraP2, band interpolation and Boltzmann transport (52 atoms, 32 bands, 96 irreducible k-points): 6 s on 4 vCPUs (Intel Xeon).", "Together these used 2.7 vCPU-hours."]}}